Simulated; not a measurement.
{"property": "adsorption energy", "adsorbate": "Sn(NMe2)4", "adsorbate_name": "tetrakis(dimethylamido)tin", "adsorbate_formula": "C8H24N4Sn", "surface": "bare monoclinic HfO₂(001)", "series": ["Adsorption of the compounds M(NMe2)4 on bare monoclinic HfO₂(001), changing the central atom M", "Adsorption of Sn(NMe2)4 on monoclinic HfO₂(001), changing how the surface is ended"], "definition": "The energy of the slab with one adsorbate, less those of the relaxed clean slab and the free adsorbate, so that a negative one means binding. It has no zero-point, thermal or spin–orbit term.", "method": "Plane-wave PAW DFT, with a dipole correction and Gaussian smearing of 0.01 eV, extrapolated to none. r²SCAN+rVV10 relaxed the slabs at a cutoff of 570 eV with the Γ point. rev-vdW-DF2, RPBE-D3, HSE06-D3 and ωB97M-V are self-consistent single points on those structures, at 510 eV (570 for ωB97M-V). D3 is the dftd3 library's, with zero damping for RPBE and Becke–Johnson damping for HSE06. The free adsorbate is in a box, at Γ, relaxed from a conformer that the learned potential OrbMol chose. The DFT code's cutoffs are the middle of a smooth edge, and its single points have its search for lower electronic states. The slab's runs have no spin, and that with the adsorbate was tested for a magnetic state.", "slab": "The slab was cut from the bulk crystal, with 4 trilayers, of which the lowest is held. Its back is bare and relaxed. Its cell has 64 O and 32 Hf, and one adsorbate on one side, which is 0.95 per nm².", "search": "The learned potential PET-MAD with D3 and another learned potential proposed poses from 240 starts and 48 further moves. DFT took a few steps in 9 trials, and went on to relax 3. The search was for the whole molecule, and didn't look for its reactions, whose products may lie much lower. Starts were put in contact, so a barrier may lie between the gas and a structure here.", "known_errors": "Against 25 measured energies of small molecules on bare MgO, TiO₂ and ZnO, r²SCAN+rVV10 passed our check. It missed them by 0.12 eV on average (20% of their mean), always binding too strongly, and changes between like cases by 0.08 eV (23%). The other methods' errors in the energies were 9% in rev-vdW-DF2, 17% in RPBE-D3, 24% in HSE06-D3 and 19% in ωB97M-V. None of those adsorbates had Sn, so this case counts as unchecked. In 76 adsorptions of molecules on silicon and, less often, its oxide and nitride, mostly weak ones, the mean differences from our values corrected to CCSD(T) were 8% (0.05 eV) for r²SCAN+rVV10, 10% for rev-vdW-DF2, 12% for ωB97M-V, 15% for RPBE-D3 and 17% for HSE06-D3. In 70 random cases, two searches that were at least as thorough as this one differed by over 0.05 eV in five (by up to 1.2 eV, or about 50%), and in a sixth only one of them found a minimum with the molecule whole. So a lower structure is missed in a few per cent or more. In 25 cases, 1.3 to 2 times the area moved the energy by 0.02 eV on average (1%), and 0.19 at most. In 27 cases on nine crystalline faces, a slab half as thick again moved it by 0.01 eV on average (1%) and 0.08 at most, but on rutile TiO₂(110) the thickness moved it by up to 0.3 eV (12%).", "notes": ["Relaxed again without the adsorbate, the slab ended 0.36 eV below its first form in r²SCAN+rVV10, and the energies count from that lower one. The search was then made again on the lowered slab, and its counts are of that second one."], "doubts": ["Some of these results are doubtful; see the notes after them."], "adsorption_energy_eV": {"r²SCAN+rVV10": -4.4, "rev-vdW-DF2": -3.7, "RPBE-D3": -3.63, "HSE06-D3": -4.41, "ωB97M-V": -4.61}, "agreement": "The 5 functionals agree on the sign. They span 0.98 eV, or 22% of r²SCAN+rVV10's value.", "log10_of_the_desorption_rate_per_s": {"about": "Only an estimate, which takes the binding energy for the barrier. Its prefactor of 1e16 per second is assumed, and could be off by two or three powers of ten. Each 0.1 eV of error in the energy is about another, and r²SCAN+rVV10 mostly binds too strongly, so the true rate is probably higher, and may lie outside the range. A reaction may come first.", "150 °C": {"r²SCAN+rVV10": -36, "range_over_the_functionals": [-39, -27]}, "300 °C": {"r²SCAN+rVV10": -23, "range_over_the_functionals": [-25, -16]}}, "in_r²SCAN+rVV10": {"geometry": {"about": "A bond here is a distance within 0.4 Å of the sum of two covalent radii, or 0.3 Å with H.", "binding": "2 of its N are each bonded to 1 Hf of the surface; its Sn is bonded to 2 O of the surface.", "bonds_to_the_surface": {"adsorbate N (which had bonds to 2 C and 1 Sn) to surface Hf (which had bonds to 5 O)": {"ang": [2.19, 2.26], "bond_index_ICOBI": [0.59, 0.52]}, "adsorbate Sn (which had bonds to 4 N) to surface O (which had bonds to 2 Hf)": {"ang": [2.14, 2.31], "bond_index_ICOBI": [0.4, 0.26]}}, "height_of_its_lowest_N_over_the_outermost_O_ang": 1.31, "its_most_changed_bonds_free_and_adsorbed_ang": {"Sn–N": [[2.033, 2.336], [2.033, 2.316], [2.033, 2.054], [2.033, 2.044]], "C–N": [[1.451, 1.491], [1.451, 1.49], [1.451, 1.472], [1.451, 1.472]], "C–H": [[1.102, 1.091], [1.102, 1.092], [1.102, 1.094], [1.098, 1.09]]}, "largest_move_in_the_slab_but_for_H_ang": {"O": 0.39}, "shortest_distance_to_its_periodic_images_ang": 2.43}, "parts_of_the_energy_eV": {"straining_the_slab": 1.2, "straining_the_adsorbate": 1.94, "between_its_periodic_images_without_the_slab": 0.02, "joining_the_two_in_those_shapes": -7.56}, "rVV10's_term_within_the_whole_eV": -1.11, "bader_charges_e": {"net_on_the_adsorbate's_atoms": 0.12, "at_its_closest_bonds_before_and_after": {"adsorbate N (which had bonds to 2 C and 1 Sn)": [-1.23, -1.27], "surface Hf (which had bonds to 5 O)": [2.65, 2.67], "adsorbate Sn (which had bonds to 4 N)": [2.14, 2.29], "surface O (which had bonds to 2 Hf)": [-1.29, -1.34]}}, "dipole_of_the_free_adsorbate_debye": 0.0, "shift_of_the_vacuum_level_on_adsorption_eV": -0.82, "other_relaxed_structures": [{"binding": "2 of its N are each bonded to 1 Hf of the surface; its Sn is bonded to 2 O of the surface.", "closest_bonds": ["adsorbate N (which had bonds to 2 C and 1 Sn) to surface Hf (which had bonds to 5 O), 2.16 Å", "adsorbate N (which had bonds to 2 C and 1 Sn) to surface Hf (which had bonds to 5 O), 2.31 Å"], "energy_from_the_same_zero_eV": -4.32}, {"binding": "2 of its N are each bonded to 1 Hf of the surface; its Sn is bonded to 1 O of the surface; 1 of its C is bonded to 1 Hf of the surface. Within the slab 1 Hf–O bond opened and 1 Hf–O bond formed.", "closest_bonds": ["adsorbate N (which had bonds to 2 C and 1 Sn) to surface Hf (which had bonds to 5 O), 2.25 Å", "adsorbate N (which had bonds to 2 C and 1 Sn) to surface Hf (which had bonds to 5 O), 2.30 Å"], "energy_from_the_same_zero_eV": -3.53}], "structure": {"about": "In Å, from the slab's nearest atom, with z along the outward normal.", "cell_ang": [[10.179, 0.0, 0.0], [0.0, 10.368, 0.0], [0.0, 0.0, 34.0]], "adsorbate": ["Sn -0.20 1.16 1.79", "C -0.80 4.03 2.61", "N -0.36 2.74 3.08", "C 0.53 2.86 4.21", "H 0.03 4.67 2.23", "H -1.28 4.59 3.42", "H -1.53 3.95 1.80", "H 0.97 1.89 4.46", "H -0.02 3.22 5.09", "H 1.35 3.57 4.03", "C 0.12 -1.71 2.97", "N -0.14 -0.31 3.22", "C -0.83 -0.15 4.49", "H 0.51 -1.89 1.97", "H -0.78 -2.33 3.08", "H 0.86 -2.11 3.68", "H -0.19 -0.50 5.32", "H -1.08 0.90 4.67", "H -1.76 -0.73 4.53", "C 2.80 2.24 1.91", "N 2.08 1.10 1.32", "C 2.70 -0.15 1.80", "H 3.82 2.29 1.53", "H 2.28 3.17 1.69", "H 2.86 2.14 3.00", "H 3.78 -0.12 1.66", "H 2.31 -1.01 1.24", "H 2.46 -0.31 2.86", "C -3.21 1.55 2.39", "N -2.45 0.96 1.26", "C -2.66 -0.52 1.35", "H -3.11 2.63 2.39", "H -2.85 1.16 3.35", "H -4.27 1.30 2.30", "H -2.39 -1.01 0.41", "H -3.71 -0.74 1.54", "H -2.05 -0.96 2.14"], "nearest_atoms_of_the_slab": ["O 0.00 0.00 0.00", "Hf 1.55 1.34 -0.78", "O 5.02 0.20 -0.20", "Hf -3.60 1.41 -0.64", "O 0.90 -2.93 -0.03", "O 0.29 2.66 0.10", "O -1.67 5.23 -0.21", "O 5.72 2.98 0.10", "O -1.75 -2.51 -1.57", "O -4.24 -2.82 -0.03", "Hf 0.01 -1.57 -1.21", "O -3.60 -0.22 -2.19", "O 3.47 5.21 -0.15", "Hf -0.63 3.89 -1.17", "O 3.00 2.60 -1.50", "Hf 4.52 3.90 -1.15", "Hf -5.11 -1.45 -1.25", "O -2.10 2.58 -1.59", "Hf -3.03 -3.94 -1.02", "O 3.34 -2.51 -1.60", "O 1.49 -0.28 -2.09", "O -0.94 -0.58 -2.95", "Hf 2.15 -4.00 -1.05"]}}, "orbital_levels_from_the_vacuum_eV": {"about": "A thin slab's edges differ from a thick crystal's, and may be those of either face. An empty level within 1.2 eV of the vacuum is left out.", "r²SCAN+rVV10": {"free_adsorbate": {"highest_filled": -4.72}, "clean_slab_on_the_mesh": {"highest_filled": -7.71, "lowest_empty": -3.46}, "with_the_adsorbate_on_the_mesh": {"highest_filled": -4.79, "lowest_empty": -2.65, "shares_of_those_on_the_adsorbate": [0.99, 0.0]}}, "HSE06": {"free_adsorbate": {"highest_filled": -5.41}, "clean_slab_on_the_mesh": {"highest_filled": -8.46, "lowest_empty": -3.11}, "with_the_adsorbate_on_the_mesh": {"highest_filled": -5.45, "lowest_empty": -2.32, "shares_of_those_on_the_adsorbate": [0.99, 0.0]}}}, "notes_on_the_results": {"doubts": ["The clean slab wasn't at its lowest form, and may have lower ones still."]}, "runs_below": "They are those on the slab with its adsorbate, and any that ran out of memory. The references' had like inputs, and are left out with their warnings. The first steps were stopped after six on purpose, which the DFT code can call a failure.", "run_times": ["run in the DFT code that needed more memory, 3 runs: 44 to 1,653 s each on 8 vCPUs (AMD EPYC, Intel Xeon).", "relaxations with a learned potential, and not DFT, 2 runs (133 atoms): 44 to 49 s each on one shared H100.", "search for poses with the learned potential PET-MAD-S 1.6.0 and D3, 2 runs (133 atoms): 2,487 to 2,545 s each on 16 vCPUs (AMD EPYC).", "r²SCAN+rVV10 first steps from several poses in the DFT code, 5 runs (133 atoms): 169 to 1,494 s each on 8 vCPUs (Intel Xeon).", "r²SCAN+rVV10 relaxation, 5 runs (133 atoms): 214 to 899 s each on 8 vCPUs (AMD EPYC, Intel Xeon).", "r²SCAN+rVV10 single point, 5 runs (133 atoms): 209 to 487 s each on 8 vCPUs (AMD EPYC, Intel Xeon).", "rev-vdW-DF2 and RPBE single points (133 atoms): 51 s on 8 vCPUs (AMD EPYC).", "HSE06 single point (133 atoms): 885 s on 8 vCPUs (AMD EPYC).", "ωB97M-V single point (133 atoms): 1,367 s on 16 vCPUs (AMD EPYC)."]}